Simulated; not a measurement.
{"title": "A matched pair for the selective deposition of Mo: MoCl₅, with SiMe₃(NMe₂) as the inhibitor, on Mo(110) and on HfO₂", "precursor": "MoCl₅ [molybdenum pentachloride]", "inhibitor": "SiMe₃(NMe₂) [(dimethylamino)trimethylsilane]", "co-reactant": "H₂ [hydrogen]", "series": ["Selective deposition: each precursor, after SiMe₃(NMe₂) [(dimethylamino)trimethylsilane], on two surfaces. The first is bare Mo(110), and the second is amorphous HfO₂ with 6.7 OH per nm²", "Selective deposition: MoCl₅ [molybdenum pentachloride], after each inhibitor, on two surfaces. The first is bare Mo(110), and the second is amorphous HfO₂ with 6.7 OH per nm²", "Selective deposition: MoCl₅ [molybdenum pentachloride], after SiMe₃(NMe₂) [(dimethylamino)trimethylsilane], on two surfaces. The first is bare Mo(110), and the second is each member in turn"], "method": "Plane-wave PAW DFT, on periodic slabs. Learned potentials quenched any glass and proposed the poses and paths, and r²SCAN+rVV10 refined the lowest, so it gives the structures, bond lengths and charges. The other functionals' energies are single points on those structures, with hybrids only where the slab has a gap. A lower pose or path may exist, and only a few sorts of first reaction were searched. On a layer those were up to three sorts at what is left of the surface, and one attack on the inhibitor.", "known_errors": "Such calculations failed our test of whether they predict a measured selectivity. A kinetic rule, which we fixed beforehand, turned their energies into a call of growth on one surface, on the other, or with no selectivity. It was right for 22 of 50 published cases (44%), where always saying “no selectivity” is right for 25. Of the 25 selective cases it got 6 and had 3 backwards, and it called 9 of the other 25 selective. Where all the functionals agreed it was right for 19 of 38. On 24 further cases it got 11, as does that same guess. This tests the slabs, the energies and that rule together, and says nothing of any one energy's accuracy. The simpler comparisons of rates that are given here weren't tested themselves, and neither they nor the methods' agreement should be read as a forecast of whether or where a film grows. Each surface is one small, ideal patch, which is taken to stay as it is. A rate is that of the most reactive site that was found, however scarce, so a face with few such sites can seem as reactive as one with many. Steps, grain boundaries, dirt, later reactions, the precursor's decomposition in the gas and the growth of nuclei are left out, so a ratio of first steps' rates isn't a film's selectivity. This method's transition states missed our check against measurements: r²SCAN+rVV10 put 18 of 19, mostly of small molecules on silicon and metals, lower against the gas than experiments do, and was off by 0.38 eV on average (76% of their mean size, or 3.7 decades in a rate at 250 °C), and rev-vdW-DF2 by 0.30 eV (59%). A second check judged r²SCAN+rVV10's mean errors by pass marks that we fixed beforehand. Its measurements are mostly of small molecules, and its desorptions mostly of weakly bound ones, near 200 K. The 55 free-energy barriers to desorption from metals were 22% off, mostly too high, which passes, but is no better than guessing one value for all (rev-vdW-DF2 was 30% off, mostly too low, and misses). Without Au and Ag r²SCAN+rVV10's error is 32%, which would miss. The 31 on bare oxides and graphite were 18% off, which passes (rev-vdW-DF2 was 29% off, and misses). The 20 prefactors of desorption were 1.5 decades off, mostly too high, which only just passes, but is no better than guessing one value for all. The 16 free-energy barriers to a first reaction on metals were 26% off, mostly too low, which misses (rev-vdW-DF2 was 26% off, mostly too low, and misses). The 14 free-energy barriers to a layer's decomposition on metals were 51% off, mostly too high, which misses, and is no better than guessing one value for all (rev-vdW-DF2 was 50% off, and misses). The worst was four times too high, in a perfect layer that left its fragments no free site, and 3 more layers gave no value. The 10 chances that a precursor reacts at a collision were 4.2 decades off, too high in 8, which misses, and is no better than guessing one value for all (rev-vdW-DF2 was 4.0 decades off, too high in 8, and misses). About half of those references are our estimates from the dose that saturates a face, whereas the calculation is for its best site. The 12 chances that H₂ or CH₄ reacts at a collision with a metal were 1.6 decades off, too high in 12, which passes (rev-vdW-DF2 was 1.0 decades off, too high in 10, and passes). The 43 full layers' densities were 27% off, which misses. On metals the outcome was right for 42 of 43 molecules that react on heating, and 18 of 27 that leave whole, which misses. Another 5 of its slowest cases hadn't ended. No rate was checked for a precursor of Mo, Ru or Hf, on a native oxide, or for any precursor on a layer.", "definitions": "Energies are electronic ones, in eV, with no zero-point term. A binding energy, a top and a reaction energy count from the surface and the molecule apart, and are negative where they lie lower. A reaction's top is its highest saddle, or what stands in for one, and its products may lie higher still. Its barrier is that top above the whole molecule's bound state, as it's given. No barrier was searched between that state and the gas or a path's start, so the desorption barrier is taken as the binding's size. A reaction's values are those of the site where its path was followed, and its product may lie lower at another. A table of the fastest reaction's rates takes each method's own fastest at each temperature. But on a layer each reaction's way in from the gas was followed too, and gives the top where it's the harder step. A layer's loss counts from the intact layer, with any co-reactant apart. It's that of one of the better-held molecules, so a weaker one may go sooner, and the last ones later. A method that has no value for it is given r²SCAN+rVV10's in the fates. Those and the uptakes are a freshly dosed layer's, before any co-reactant. A star marks what is bound to the surface, and ·H a molecule or ligand that has taken up a hydrogen.", "rates": {"about": "Rates are by transition-state theory, from each named method's energies on r²SCAN+rVV10's structures, with a value for each temperature. The spread is the range of the methods' logarithms. rev-vdW-DF2 and optB88-vdW are close kin, so their agreement shows little. Gases are ideal, with their translation, rigid rotation, symmetry number and spin. Calculated vibrations are r²SCAN+rVV10's harmonic ones, of the whole molecule and of the surface's light atoms that it engages. A small imaginary one counts as real, and any under 50 cm⁻¹ is raised to that. Vibrations from the clean face are r²SCAN+rVV10's harmonic ones for the same sort of state without the inhibitor, so they leave out any entropy that crowding takes. Estimated vibrations come from a rule of ours, which turns a gas's rigid motions into soft vibrations and is fitted to calculated ones, so their prefactors are only typical ones. On 919 calculated states, most of them outside that fit, it misses the free energy's thermal part by 12% on average (about 13-fold in a rate at 280 °C), and by far more with bulky ligands, so it's shifted to match a like calculated state where there is one. Every site is taken to cover 0.2 nm², to match the calculated one, to ignore its neighbours and to trap each molecule that strikes it while it's empty. Desorption follows from that by detailed balance. “At once” marks a constant over kT/h, about 10¹³ s⁻¹, where this theory fails and no spread is given. A reaction's rate is how fast an unreacted site is converted for good, if that were its only reaction. A product can fall back until its by-product leaves, or until a further step uses it up, which is assumed to take a second. Only the time that a site spends unreacted is counted, so a rate can exceed that step's. A reaction with no barrier, whose product lies below the bound molecule, is taken straight from the gas, with no wait as that molecule, so its rate is an upper limit. A layer's group that leaves as a molecule counts as lost only once it's in the gas. An H atom that splits off an arriving molecule on a metal is assumed not to return. The rate includes the wait for a molecule, so it can't exceed the collisions, and methods that all reach that limit may still differ on the barrier. Tunnelling, other conformers and a weakly bound molecule's free gliding are left out, so the spread isn't the whole error. These are single steps on an ideal face, and not rates of growth.", "celsius": [250, 400, 550], "pressures_Pa": {"precursor": 10, "inhibitor": 100, "co-reactant": 100}}, "surfaces": {"Mo(110)": {"is": "bare Mo(110)", "work_function_eV": {"r²SCAN+rVV10": 4.74}}, "HfO₂": {"is": "amorphous HfO₂ with 6.7 OH per nm²", "note": "This is one patch of 1.2 nm² of one glass, whose sites differ from each other and from other patches'.", "slab's_band_edges_from_the_vacuum_eV": {"r²SCAN+rVV10": {"highest_filled": -5.69, "lowest_empty": -1.4}, "HSE06-D3(BJ)": {"highest_filled": -6.39, "lowest_empty": -1.07}}}}, "precursor_on_the_clean_surfaces": {"Mo(110)": {"cell": "1.12 nm², 64 atoms before the gas, 3×3 k-points and 510 eV", "doubts": ["Some of these results are doubtful; see the notes after them."], "whole_molecule": {"held_by": "4 bonds between its Mo and the face's Mo and 8 bonds between its Cl and the face's Mo", "shortest_distances_Å": {"its Mo to the face's Mo": 2.58, "its Cl to the face's Mo": 2.41}, "its_most_stretched_bond": "Mo–Cl, by 16%", "bader_charge_of_the_bound_molecule_e": -1.8, "binding_energy_eV": {"r²SCAN+rVV10": -6.78, "rev-vdW-DF2": -6.31, "optB88-vdW": -6.23, "spread": "0.55 eV (8%)"}, "vibrations": "calculated", "desorption": {"log10_prefactor_per_second_at_400_C": 17.4, "log10_rate_constant_per_second": {"r²SCAN+rVV10": [-46.6, -32.3, -23.3], "rev-vdW-DF2": [-42.0, -28.8, -20.4], "optB88-vdW": [-41.3, -28.2, -19.9], "spread": [5.3, 4.1, 3.4]}}}, "fastest_reaction_by_r²SCAN+rVV10_at_400_C": {"equation": "MoCl₅ → MoCl₄* + Cl*", "doubts": ["Some of these results are doubtful; see the notes after them."], "sort": "scission of its Mo–Cl bond", "bader_charge_of_the_gas's_atoms_at_its_end_e": -2.19, "reaction_energy_eV": {"r²SCAN+rVV10": -7.56, "rev-vdW-DF2": -6.98, "optB88-vdW": -6.85, "spread": "0.71 eV (9%)"}, "vibrations": "calculated", "notes_on_the_results": {"doubts": ["No barrier was found on the path to its product, so its rate is an upper limit."]}}, "notes_on_the_results": {"doubts": ["The search for poses also met a reacted state (MoCl₅ → MoCl₃* + Cl* + Cl*) at about -7.7 eV in r²SCAN+rVV10, below the bound molecule and every product on the surface that is given. No path to it is given, so the molecule may be held more firmly than these values and rates suggest."]}}, "HfO₂": {"cell": "1.19 nm², 105 atoms before the gas, 1×1 k-points and 540 eV", "doubts": ["Some of these results are doubtful; see the notes after them."], "whole_molecule": {"held_by": "1 bond between its Mo and the face's O, 2 bonds between its Cl and the face's Hf and 2 hydrogen bonds between its Cl and the face's H", "shortest_distances_Å": {"its Mo to the face's O": 1.77, "its Cl to the face's Hf": 2.7, "its Cl to the face's H": 2.26}, "its_most_stretched_bond": "Mo–Cl, by 14%", "bader_charge_of_the_bound_molecule_e": -0.58, "binding_energy_eV": {"r²SCAN+rVV10": -2.93, "rev-vdW-DF2": -2.46, "optB88-vdW": -2.71, "HSE06-D3(BJ)": -3.1, "ωB97M-V": -3.12, "spread": "0.66 eV (23%)"}, "vibrations": "calculated", "desorption": {"log10_prefactor_per_second_at_400_C": 17.8, "log10_rate_constant_per_second": {"r²SCAN+rVV10": [-9.3, -3.2, 0.6], "rev-vdW-DF2": [-4.7, 0.4, 3.5], "optB88-vdW": [-7.1, -1.5, 2.0], "HSE06-D3(BJ)": [-10.8, -4.4, -0.4], "ωB97M-V": [-11.0, -4.6, -0.5], "spread": [6.3, 5.0, 4.0]}}}, "fastest_reaction_by_r²SCAN+rVV10_at_400_C": {"equation": "O–H* + MoCl₅ → O–MoCl₄* + HCl", "doubts": ["Some of these results are doubtful; see the notes after them."], "sort": "exchange of its Cl with the face's O–H", "lengths_at_its_top_Å": {"O–H, parting": 2.71, "H–Cl, forming": 1.29, "Mo–O, forming": 1.71}, "reaction_energy_with_the_by_product_in_the_gas_eV": {"r²SCAN+rVV10": -1.57, "rev-vdW-DF2": -1.34, "optB88-vdW": -1.49, "HSE06-D3(BJ)": -1.96, "ωB97M-V": -1.87, "spread": "0.62 eV (39%)"}, "the_same_with_the_product_settled_to_a_lower_form_which_the_rates_do_not_use_eV": {"r²SCAN+rVV10": -2.19, "rev-vdW-DF2": -1.84, "optB88-vdW": -2.0, "HSE06-D3(BJ)": -2.39, "ωB97M-V": -2.46, "spread": "0.62 eV (28%)"}, "desorption_barrier_of_the_by_product_eV": {"r²SCAN+rVV10": 0.6, "rev-vdW-DF2": 0.53, "optB88-vdW": 0.63, "HSE06-D3(BJ)": 0.62, "ωB97M-V": 0.54, "spread": "0.10 eV (17%)"}, "vibrations": "calculated and estimated", "notes_on_the_results": {"doubts": ["Its saddle is very loose, or another motion's."]}}, "other_reactions": [{"r²SCAN+rVV10": {"reaction_energy_eV": -3.57}}], "notes_on_the_results": {"doubts": ["The face has rearranged under the bound molecule, in that 1 of its Hf–O and 1 of its O–H bonds parted. The binding includes that, and no barrier to it was searched for.", "D3's coefficients for Mo switch near these structures, by a step of about 0.10 eV for each such atom, so HSE06-D3(BJ)'s values are less sure."]}}}, "inhibitor_on_the_clean_surfaces": {"Mo(110)": {"cell": "1.12 nm², 64 atoms before the gas, 3×3 k-points and 510 eV", "whole_molecule": {"held_by": "1 bond between its N and the face's Mo", "shortest_distances_Å": {"its N to the face's Mo": 2.45}, "its_most_stretched_bond": "Si–N, by 5%", "bader_charge_of_the_bound_molecule_e": -0.12, "binding_energy_eV": {"r²SCAN+rVV10": -1.33, "rev-vdW-DF2": -1.1, "optB88-vdW": -1.15, "spread": "0.23 eV (17%)"}, "vibrations": "calculated", "desorption": {"log10_prefactor_per_second_at_400_C": 18.3, "log10_rate_constant_per_second": {"r²SCAN+rVV10": [6.1, 8.9, 10.6], "rev-vdW-DF2": [8.4, 10.6, 12.0], "optB88-vdW": [7.9, 10.3, 11.7], "spread": [2.3, 1.7, 1.4]}}}, "fastest_reaction_by_r²SCAN+rVV10_at_400_C": {"equation": "SiMe₃(NMe₂) → C₅H₁₄NSi* + H*, by C–H scission", "doubts": ["Some of these results are doubtful; see the notes after them."], "sort": "scission of one of its C–H bonds", "lengths_at_its_top_Å": {"C–H, parting": 1.43}, "bader_charge_of_the_gas's_atoms_at_its_end_e": -1.11, "reaction_energy_eV": {"r²SCAN+rVV10": -2.35, "rev-vdW-DF2": -2.03, "optB88-vdW": -1.97, "spread": "0.38 eV (16%)"}, "vibrations": "calculated", "log10_prefactor_per_second_at_400_C": 12.0, "notes_on_the_results": {"doubts": ["By r²SCAN+rVV10 at 400 °C its H could return within a second, so its rate holds only if that H is carried off.", "Its reaction energy is that of a lower form of the product, to which no way was calculated."]}}, "other_reactions": [{"equation": "SiMe₃(NMe₂) → SiC₄H₁₂N* + CH₃*", "doubts": ["Some of these results are doubtful; see the notes after them."], "r²SCAN+rVV10": {"reaction_energy_eV": -2.36}, "notes_on_the_results": {"doubts": ["At 400 °C its product mostly falls back.", "Its reaction energy is that of a lower form of the product, to which no way was calculated."]}}, {"equation": "SiMe₃(NMe₂) → SiMe₃* + NMe₂*", "doubts": ["Some of these results are doubtful; see the notes after them."], "r²SCAN+rVV10": {"reaction_energy_eV": -2.42}, "notes_on_the_results": {"doubts": ["No path was found.", "On its path the molecule comes near its periodic image, so the values include that contact."]}}]}, "HfO₂": {"cell": "1.19 nm², 105 atoms before the gas, 1×1 k-points and 540 eV", "whole_molecule": {"held_by": "1 bond between its N and the face's Hf", "shortest_distances_Å": {"its N to the face's Hf": 2.73}, "its_most_stretched_bond": "Si–N, by 4%", "bader_charge_of_the_bound_molecule_e": 0.02, "binding_energy_eV": {"r²SCAN+rVV10": -1.17, "rev-vdW-DF2": -0.89, "optB88-vdW": -1.18, "HSE06-D3(BJ)": -1.27, "ωB97M-V": -1.31, "spread": "0.42 eV (36%)"}, "vibrations": "calculated", "desorption": {"log10_prefactor_per_second_at_400_C": 19.1, "log10_rate_constant_per_second": {"r²SCAN+rVV10": [9.3, 11.5, 12.9], "rev-vdW-DF2": [12.1, "at once", "at once"], "optB88-vdW": [9.3, 11.5, 12.8], "HSE06-D3(BJ)": [8.4, 10.8, 12.3], "ωB97M-V": [8.0, 10.5, 12.0], "spread": [4.1, null, null]}}}, "fastest_reaction_by_r²SCAN+rVV10_at_400_C": {"equation": "O–H* + SiMe₃(NMe₂) → O–SiMe₃* + HNMe₂", "sort": "exchange of its NMe₂ with the face's O–H", "lengths_at_its_top_Å": {"O–H, parting": 1.67, "H–N, forming": 1.04, "Si–O, forming": 1.85}, "reaction_energy_with_the_by_product_in_the_gas_eV": {"r²SCAN+rVV10": -0.96, "rev-vdW-DF2": -0.85, "optB88-vdW": -0.94, "HSE06-D3(BJ)": -1.02, "ωB97M-V": -0.95, "spread": "0.17 eV (18%)"}, "desorption_barrier_of_the_by_product_eV": {"r²SCAN+rVV10": 0.95, "rev-vdW-DF2": 0.84, "optB88-vdW": 1.01, "HSE06-D3(BJ)": 0.97, "ωB97M-V": 0.93, "spread": "0.17 eV (18%)"}, "vibrations": "calculated", "log10_prefactor_per_second_at_400_C": 11.7}, "other_reactions": [{"equation": "SiMe₃(NMe₂) → SiMe₃* + NMe₂*, with further changes of bonds", "doubts": ["Some of these results are doubtful; see the notes after them."], "r²SCAN+rVV10": {"reaction_energy_eV": -1.41}, "notes_on_the_results": {"doubts": ["Bonds other than its own changed too, and the energies include that.", "Its reaction energy is that of a lower form of the product, to which no way was calculated."]}}]}}, "inhibitor_layers": {"Mo(110)": {"form": "a layer of SiC₅H₁₄N from SiMe₃(NMe₂), held by C–Mo and N–Mo bonds (SiMe₃(NMe₂) → SiC₅H₁₄N* + ½ H₂)", "molecules_in_the_cell": 3, "molecules_per_nm2": 2.0, "height_Å": 5.5, "bonds_to_the_face": {"C–Mo": {"for_each_molecule": 2.3, "mean_Å": 2.36}, "N–Mo": {"for_each_molecule": 1.0, "mean_Å": 2.44}}, "share_of_the_face_hidden_from_above": 0.82, "widest_opening_from_above_Å": 1.9, "widest_opening_with_one_missing_Å": 7.2, "energy_of_adding_the_first_eV": {"r²SCAN+rVV10": -1.64, "rev-vdW-DF2": -1.46, "optB88-vdW": -1.42, "spread": "0.22 eV (13%)"}, "loss_by_heat": {"equation": "C₅H₁₄NSi* → CH₂* + C₄H₁₂NSi*", "doubts": ["Only the scission of one of each molecule's Si–C bonds was searched. Its other bonds may part far sooner.", "Some of these results are doubtful; see the notes after them."], "reaction_energy_eV": {"r²SCAN+rVV10": -0.34, "rev-vdW-DF2": -0.27, "optB88-vdW": -0.13, "spread": "0.21 eV (62%)"}, "vibrations": "calculated and estimated", "log10_rate_of_crossing_its_top_per_molecule_per_second": {"r²SCAN+rVV10": [10.1, 10.6, 11.0], "rev-vdW-DF2": [10.3, 10.8, 11.1], "optB88-vdW": [9.4, 10.1, 10.5], "spread": [0.9, 0.7, 0.6]}, "notes_on_the_results": {"doubts": ["By r²SCAN+rVV10 at 400 °C its product mostly falls back, so its rate of crossing is an upper limit on its decomposing by this path.", "In C₅H₁₄NSi* → CH₂* + C₄H₁₂NSi* nothing was followed to the gas. Its products lie where the path ended, which may be far above their lowest places. So the molecule may decompose nearly as fast as it crosses that top."]}}, "loss_by_H₂": {"equation": "C₅H₁₄NSi* + H₂ → SiMe₃(NMe₂) + H*", "doubts": ["Some of these results are doubtful; see the notes after them."], "reaction_energy_with_the_by_product_in_the_gas_eV": {"r²SCAN+rVV10": 0.46, "rev-vdW-DF2": 0.46, "optB88-vdW": 0.58, "spread": "0.12 eV (26%)"}, "vibrations": "calculated", "notes_on_the_results": {"doubts": ["Its path passes through a minimum at -1.47 eV in r²SCAN+rVV10, and its rate includes the wait there, with another state's vibrations standing in for that minimum's.", "This is of H₂'s binding. The bound molecule has a bond far longer than in the gas (H–H, by 25%), so it's only loosely called whole.", "The layer is crowded, in that its weakest molecule gains 0.4 eV less than a lone one in r²SCAN+rVV10. Any one molecule's loss can relieve that, so a fast loss may only thin the layer."]}}}, "HfO₂": {"height_Å": 3.5, "bonds_to_the_face": {"Si–O": {"for_each_molecule": 1.0, "mean_Å": 1.66}}, "share_of_the_face_hidden_from_above": 0.76, "widest_opening_from_above_Å": 3.5, "widest_opening_with_one_missing_Å": 5.1, "face's_protons_left_in_the_cell": {"O–H": 5}, "energy_of_adding_the_first_eV": {"r²SCAN+rVV10": -1.02, "rev-vdW-DF2": -0.89, "optB88-vdW": -1.01, "HSE06-D3(BJ)": -1.08, "ωB97M-V": -1.03, "spread": "0.19 eV (19%)"}, "loss_by_heat": {"equation": "C₃H₉OSi* + H* → C₃H₁₀OSi", "note": "In r²SCAN+rVV10 its top is crossed far faster than this, and the rate is set by the escape of what leaves.", "reaction_energy_with_the_by_product_adsorbed_eV": {"r²SCAN+rVV10": 0.79, "rev-vdW-DF2": 0.72, "optB88-vdW": 0.72, "HSE06-D3(BJ)": 0.78, "ωB97M-V": 0.82, "spread": "0.10 eV (13%)"}, "reaction_energy_with_the_by_product_in_the_gas_eV": {"r²SCAN+rVV10": 2.28, "rev-vdW-DF2": 2.02, "optB88-vdW": 2.25, "HSE06-D3(BJ)": 2.31, "ωB97M-V": 2.36, "spread": "0.34 eV (15%)"}, "vibrations": "calculated", "log10_rate_per_molecule_per_second": {"r²SCAN+rVV10": [-2.8, 1.8, 4.7], "rev-vdW-DF2": [-0.3, 3.8, 6.3], "optB88-vdW": [2.0, 4.9], "HSE06-D3(BJ)": [-3.1, 1.6, 4.5], "ωB97M-V": [-3.6, 1.2, 4.2]}}, "loss_by_H₂": {"equation": "C₃H₉OSi* + H₂ → C₃H₁₀OSi + H*", "reaction_energy_with_the_by_product_in_the_gas_eV": {"r²SCAN+rVV10": 2.01, "rev-vdW-DF2": 1.93, "optB88-vdW": 2.15, "HSE06-D3(BJ)": 1.98, "ωB97M-V": 1.98, "spread": "0.22 eV (11%)"}, "vibrations": "calculated"}}}, "precursor_on_a_full_layer": {"HfO₂": {"note": "These take the layer as given, though r²SCAN+rVV10 doesn't show it to stay at 400 or 550 °C.", "cell": "1.19 nm², with 141 atoms in the slab and its layer, 1×1 k-points and a cutoff of 540 eV", "whole_molecule": {"held_by": "no bond or hydrogen bond, going by distances", "shortest_distances_Å": {"its Cl to the face's O": 2.9}, "height_of_its_Mo_above_the_undisturbed_layer's_highest_heavy_atom_Å": -0.4, "bader_charge_of_the_bound_molecule_e": -0.06, "binding_energy_eV": {"r²SCAN+rVV10": -0.74, "rev-vdW-DF2": -0.61, "optB88-vdW": -0.92, "HSE06-D3(BJ)": -0.94, "spread": "0.33 eV (45%)"}, "vibrations": "estimated", "desorption": {"log10_prefactor_per_second_at_400_C": 16.5, "log10_rate_constant_per_second": {"r²SCAN+rVV10": [10.8, 12.1, 12.9], "rev-vdW-DF2": [12.1, 13.1, "at once"], "optB88-vdW": [9.0, 10.7, 11.8], "HSE06-D3(BJ)": [8.8, 10.6, 11.7], "spread": [3.3, 2.5, null]}}}, "other_reactions": [{"equation": "MoCl₅ → MoCl₄* + Cl*", "notes_on_the_results": {"doubts": ["At 400 °C its product mostly falls back."]}}, {"equation": "O–[C₃H₉Si]* + MoCl₅ → O–MoCl₄* + [C₃H₉Si]Cl, where the inhibitor's group is in square brackets", "doubts": ["Some of these results are doubtful; see the notes after them."], "r²SCAN+rVV10": {"reaction_energy_with_the_by_product_in_the_gas_eV": -1.03}, "notes_on_the_results": {"doubts": ["Its saddle wasn't followed down to the reactants and the products.", "Other bonds changed too, or an inhibitor was pushed up, and the energies include that."]}}]}}, "precursor_on_a_layer_with_one_molecule_missing": {"Mo(110)": {"note": "These take the layer as given, though r²SCAN+rVV10 doesn't show it to stay at 250 or 400 or 550 °C.", "cell": "1.54 nm², with 130 atoms in the slab and its layer, 2×2 k-points and a cutoff of 510 eV", "not_searched": ["No further reaction was searched, since in the learned potential the precursor reacts freely with the face itself."], "whole_molecule": {"held_by": "bonding of its Mo to the face's Mo and bonding of its Cl to the face's Mo", "shortest_distances_Å": {"its Cl to the face's Mo": 2.45, "its Mo to the face's Mo": 2.63}, "height_of_its_Mo_above_the_undisturbed_layer's_highest_heavy_atom_Å": -2.5, "bader_charge_of_the_bound_molecule_e": -1.97, "binding_energy_eV": {"r²SCAN+rVV10": -7.35, "rev-vdW-DF2": -6.75, "optB88-vdW": -6.74, "spread": "0.61 eV (8%)"}, "vibrations": "estimated", "desorption": {"log10_prefactor_per_second_at_400_C": 18.1, "log10_rate_constant_per_second": {"r²SCAN+rVV10": [-51.4, -35.9, -26.1], "rev-vdW-DF2": [-45.7, -31.4, -22.4], "optB88-vdW": [-45.6, -31.4, -22.4], "spread": [5.8, 4.5, 3.7]}}}, "fastest_reaction_by_r²SCAN+rVV10_at_400_C": {"equation": "MoCl₅ → MoCl₄* + Cl*", "doubts": ["Some of these results are doubtful; see the notes after them."], "sort": "scission of its Mo–Cl bond", "reaction_energy_eV": {"r²SCAN+rVV10": -7.4, "rev-vdW-DF2": -6.86, "optB88-vdW": -6.82, "spread": "0.58 eV (8%)"}, "vibrations": "from the clean face and estimated", "notes_on_the_results": {"doubts": ["No barrier was found on the path to its product, so its rate is an upper limit.", "That nothing hinders its way from the gas is the learned potential's finding alone."]}}, "other_reactions": [{"equation": "MoCl₅ → its products* (Mo–Cl parted)", "doubts": ["Some of these results are doubtful; see the notes after them."], "r²SCAN+rVV10": {"reaction_energy_eV": -7.59}, "notes_on_the_results": {"doubts": ["No barrier was found.", "That nothing hinders its way from the gas is the learned potential's finding alone."]}}]}, "HfO₂": {"note": "These take the layer as given, though r²SCAN+rVV10 doesn't show it to stay at 400 or 550 °C.", "cell": "1.19 nm², with 129 atoms in the slab and its layer, 1×1 k-points and a cutoff of 540 eV", "doubts": ["Some of these results are doubtful; see the notes after them."], "whole_molecule": {"held_by": "bonding of its Mo to the face's O, bonding of its Cl to the face's Hf and hydrogen bonding of its Cl to the face's H", "shortest_distances_Å": {"its Cl to the face's Hf": 2.75, "its Mo to the face's O": 1.78}, "height_of_its_Mo_above_the_undisturbed_layer's_highest_heavy_atom_Å": -2.8, "bader_charge_of_the_bound_molecule_e": -0.55, "binding_energy_eV": {"r²SCAN+rVV10": -2.24, "rev-vdW-DF2": -1.82, "optB88-vdW": -2.09, "HSE06-D3(BJ)": -2.61, "spread": "0.79 eV (35%)"}, "vibrations": "estimated", "desorption": {"log10_prefactor_per_second_at_400_C": 19.1, "log10_rate_constant_per_second": {"r²SCAN+rVV10": [-1.9, 2.8, 5.7], "rev-vdW-DF2": [2.1, 5.9, 8.3], "optB88-vdW": [-0.5, 3.8, 6.6], "HSE06-D3(BJ)": [-5.5, 0.0, 3.4], "spread": [7.6, 5.9, 4.9]}}}, "other_reactions": [{"equation": "MoCl₅ → MoCl₄* + Cl*", "r²SCAN+rVV10": {"reaction_energy_eV": -1.08}, "notes_on_the_results": {"doubts": ["At 400 °C its product mostly falls back."]}}, {"equation": "O–[C₃H₉Si]* + MoCl₅ → O–MoCl₄* + [C₃H₉Si]Cl, where the inhibitor's group is in square brackets", "doubts": ["Some of these results are doubtful; see the notes after them."], "r²SCAN+rVV10": {"reaction_energy_with_the_by_product_in_the_gas_eV": -1.38}, "notes_on_the_results": {"doubts": ["Other bonds changed too, or an inhibitor was pushed up, and the energies include that."]}}], "notes_on_the_results": {"doubts": ["A proton of the surface has already moved in the bound state, from which no path was searched, so a barrier from it is an upper limit, and a rate that waits on it a lower one.", "Other bonds changed too, or an inhibitor was pushed up, and the energies include that.", "D3's coefficients for Mo switch near these structures, by a step of about 0.12 eV for each such atom, so HSE06-D3(BJ)'s values are less sure."]}}}, "comparison": {"about": "These are calculated steps on ideal slabs, and no forecast of whether or where a film grows, even where the methods agree. A rule that we built on such steps called 22 of 50 published cases of selective deposition rightly (44%), where always saying “no selectivity” gets 25. What follows comes from the same states as the rates above. The precursor's uptake is how often an empty site gains it for at least a second. Where the bound molecule stays that long, every collision is assumed to count, less any that a calculated saddle before that state turns back. Otherwise it's the collisions times the chance of its likeliest reaction that leaves its central atom there. It has a range where a product can fall back or carry that atom off, or where the whole molecule, if it ignored its neighbours, would fill most sites but leaves within a second, as the further step that uses that state up takes a second or no time. Where r²SCAN+rVV10 has a by-product leave within that second, its calculated exit is the further step, and gives no range. By our own criterion the inhibitor stays where a lone molecule takes the layer's form within 100 s at 100 Pa, and then can't return to the gas within a second. A form that loses an H to a metal, or an acidic one to a bare metallic nitride's N or a metal's adsorbed O (whose hop to the metal is assumed), stays instead unless it's over 0.2 eV uphill in free energy, with that H adsorbed or gone as H₂ at 0.1 Pa, and always where we lack the H's energy. The layer is then taken to be complete, unless heat removes one of its molecules, or takes one over the top of a scission on a metal (other than a β hydrogen's), within a second, which may only thin it, and the precursor then has no rate. Nor has it where a form that wouldn't last crosses such a top, or loses one of two fragments other than H, sooner than it returns to the gas. Otherwise, where no form stays the surface is taken to be clean, though a few molecules may still break there, and where only another form does, whose layer wasn't calculated, the precursor has no rate. A layer is full by our own cut-off on what a further molecule gains, and a missing molecule's site is as it was before the inhibitor came. Further bonds, cross-links and reactions of a molecule's leftover ligands are left out, and only a few sorts of loss were searched. A form that has given off a by-product is assumed not to return, though on a hydroxylated oxide it might, by taking a neighbouring OH's proton.", "the_inhibitor's_fate": {"Mo(110)": {"note": "These leave out a possible way of decomposing, which wasn't searched.", "r²SCAN+rVV10": ["thins or decomposes", "thins or decomposes", "thins or decomposes"], "rev-vdW-DF2": ["thins or decomposes", "thins or decomposes", "thins or decomposes"], "optB88-vdW": ["thins or decomposes", "thins or decomposes", "thins or decomposes"]}, "HfO₂": {"r²SCAN+rVV10": ["stays", "thins or decomposes", "thins or decomposes"], "rev-vdW-DF2": ["stays", "thins or decomposes", "thins or decomposes"], "optB88-vdW": ["stays", "thins or decomposes", "thins or decomposes"], "HSE06-D3(BJ)": ["stays", "thins or decomposes", "thins or decomposes"], "ωB97M-V": ["stays", "thins or decomposes", "thins or decomposes"]}}, "log10_of_the_precursor's_uptake_on_Mo(110)_over_that_on_HfO₂": {"without the inhibitor": {"r²SCAN+rVV10": [0.0, 0.0, 0.0], "rev-vdW-DF2": [0.0, 0.0, 0.0], "optB88-vdW": [0.0, 0.0, 0.0], "spread": [0.0, 0.0, 0.0]}}, "at_400_C": {"without the inhibitor": "By r²SCAN+rVV10, on Mo(110) the precursor binds by 6.8 eV and stays, and is assumed to be taken up at every collision, which is an upper limit, as any barrier on its way in is left out. On HfO₂ the precursor binds by 2.9 eV and stays, and is assumed to be taken up at every collision, which is an upper limit, as any barrier on its way in is left out. On HfO₂ the face has to rearrange to reach its bound state. Its calculated uptake is within tenfold on the two by all 3 methods. It's over 1 s⁻¹ on both by all 3 methods."}}, "run_times": {"about": "Measured hours of all the calculations that this pair draws on, most of which other records share. A card is a GPU.", "programs": ["dft", "dft", "PET-MAD-S 1.6.0", "simple-dftd3 1.7"], "r²SCAN+rVV10": {"core_hours": 1891.1}, "rev-vdW-DF2": {"core_hours": 138.6}, "optB88-vdW": {"core_hours": 130.54}, "HSE06-D3(BJ)": {"core_hours": 9.66, "card_hours": 0.36}, "ωB97M-V": {"core_hours": 26.51, "card_hours": 0.53}, "searches, and other runs": {"core_hours": 632.63, "card_hours": 0.26}}}